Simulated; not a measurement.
{"formula": "Hf2Zn3Al", "space_group": "Fmmm", "property": "electric field gradients and quadrupole couplings", "method": {"name": "r²SCAN", "program": "dft", "known_error": "In our tests on 74 crystals, 83 quadrupole couplings of various elements lay typically 10% from the measured ones, and within 25% four times in five, though small ones can be far off."}, "notes": ["The gradients are for atoms at rest. Vzz is the tensor's principal value of largest size. A coupling is the size of eQVzz/h, for the isotope's tabulated quadrupole moment Q (Stone, IAEA, INDC(NDS)-0833, 2021). A site's number counts its element's sites in the structure's order.", "Spin–orbit coupling is left out, which can move the gradients at and beside Hf. In our tests it moved some heavy elements' by next to nothing, and Bi's in Bi₂Se₃ by over half."], "structure": {"cell": {"a": 6.294, "b": 8.579, "c": 14.857}, "sites": [["Hf", "8f", 0.25, 0.25, 0.25], ["Hf", "8g", 0.2484, 0, 0], ["Zn", "8i", 0, 0, 0.1655], ["Zn", "16m", 0, 0.2483, 0.0827], ["Al", "8i", 0, 0, 0.3335]], "relaxed_in": "r²SCAN", "starting_structure": "a guess, made by putting other elements into a known structure and scaling its cell"}, "values": {"sites": {"Hf1": {"Vzz_1e21_V_per_m2": -30.1, "asymmetry": 0.01, "isotope": "177Hf", "quadrupole_coupling_size_MHz": 2454, "highest_NQR_line_MHz": 526}, "Hf2": {"Vzz_1e21_V_per_m2": -31.4, "asymmetry": 0.0, "isotope": "177Hf", "quadrupole_coupling_size_MHz": 2557, "highest_NQR_line_MHz": 548}, "Zn1": {"Vzz_1e21_V_per_m2": 3.51, "asymmetry": 0.09, "isotope": "67Zn", "quadrupole_coupling_size_MHz": 10.4, "highest_NQR_line_MHz": 3.1}, "Zn2": {"Vzz_1e21_V_per_m2": 4.1, "asymmetry": 0.08, "isotope": "67Zn", "quadrupole_coupling_size_MHz": 12.1, "highest_NQR_line_MHz": 3.62}, "Al": {"Vzz_1e21_V_per_m2": 2.16, "asymmetry": 0.0, "Vzz_axis": "along a", "isotope": "27Al", "quadrupole_coupling_size_MHz": 7.67, "highest_NQR_line_MHz": 2.3}}}, "ground_state": {"method": "r²SCAN", "program": "dft", "energy_above_hull_meV_per_atom": 9, "magnetic_order": "none"}, "notes_on_the_results": {"notes": ["By Löwdin's projections, Al's p orbital along the axis of Vzz holds 0.98 electrons, and the two across it 1.05 each on average. These counts move charge from anions to cations, so they compare only between sites with like neighbours, and to about 0.03 electron. In our tests an imbalance of under 0.2 electron followed the gradient poorly.", "At Hf1, Hf2, Zn1 and Zn2, a coarser mesh of k-points may change the gradient by up to a quarter, or by 0.04 × 10²¹ V/m² where it is small."]}, "run_times": {"this_property": ["r²SCAN single point with electric field gradients, 2 runs (12 atoms): 22 s (504 k-points) and 29 s (1,008 k-points) on 16 vCPUs (Intel Xeon).", "r²SCAN single point (12 atoms, 504 k-points): 18 s on 16 vCPUs (Intel Xeon).", "Together these used 18 vCPU-minutes."]}}